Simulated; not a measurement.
{"title": "C (second layer) + Si (top layer) → C (top layer) + Si (second layer), on Cl-covered Si(001)-2×1, strained by +3.0% in its plane", "sort": "direct exchange between the top two layers", "process": "epitaxy on Si from the vapour, or its doping, pretreatment or contamination", "equation": "C (second layer) + Si (top layer) → C (top layer) + Si (second layer)", "surface": "Cl-covered Si(001)-2×1, strained by +3.0% in its plane: rows of dimers, eight to a cell. Each dangling bond bears Cl.", "series": [{"series": "direct exchange between the top two layers, as the cover changes (dopant: C; crystal: Si; face: (001)-2×1; strain: strained by +3.0% in its plane)", "what_changes": "the cover", "here": "Cl"}, {"series": "direct exchange between the top two layers, as the strain changes (dopant: C; crystal: Si; face: (001)-2×1; cover: Cl)", "what_changes": "the strain", "here": "strained by +3.0% in its plane"}, {"series": "direct exchange between the top two layers, as the dopant changes (crystal: Si; face: (001)-2×1; cover: Cl; strain: strained by +3.0% in its plane)", "what_changes": "the dopant", "here": "C"}], "method": {"slab": "The slab has 7 atomic layers, and was built, before its strain, at the bulk's r²SCAN+rVV10 lattice constants. Its lowest two layers are held, as is the underside's ending of H. The top's reconstruction and cover were chosen, and weren't tested against others. For this record DFT relaxed all but the 64 held atoms of the slab's 160 (Si₁₁₁CH₃₂Cl₁₆), in a periodic cell of 15.84 by 15.84 Å at 90° (2.51 nm²) that is 22.5 Å high.", "dft": "Plane-wave PAW DFT in our DFT code, with a cutoff of 510 eV (around which the plane waves fade out), the single k-point (0.25, 0.25), Gaussian smearing of 0.02 eV and a dipole correction. Structures were converged on r²SCAN+rVV10's own forces, to 0.03 eV/Å unless a doubt says otherwise, by our optimiser, in which a learned potential only chooses the next point. Each energy is then a single point with a search for lower electronic states, magnetic ones included. The values in HSE06-D3(BJ), rev-vdW-DF2, RPBE and ωB97M-V are such single points on r²SCAN+rVV10's structures, and not those methods' own minima or saddles. RPBE has no dispersion term, so can put a state that dispersion binds, as it does a large adsorbed molecule, far too high.", "search": "Paths were searched with the potential PET-MAD (PET-MAD-S 1.6, learned from r²SCAN without spin), with D3(BJ) added. It relaxed 32 chains of images to 2 given ends, and found 21 paths, repeats included. 3 of the lowest paths were then tried in DFT. The record gives one that runs downhill from the gas if there is one, and otherwise the lowest, preferring those without side reactions. Each saddle has a negative curvature in DFT, and was followed down on both sides. A lower path, or another reaction altogether, may exist.", "zero_point_terms": "They are harmonic, from the vibrations of 8 atoms at and around the reacting bonds, with all the others held. Each is for r²SCAN+rVV10's own states, and needn't suit a method whose value is between others.", "warnings": "The optimiser's points go through the program's interface for dynamics, which can warn of a trajectory's energy whenever the search jumps to an unrelated structure. A real change of electronic state at a given structure shows against its single point, and is then listed as a doubt."}, "known_errors": ["This sort of step hasn't been checked against measurements. Where 17 of our saddles' energies from the gas were set against experiments, mostly for small molecules on silicon and metals, r²SCAN+rVV10 was off by 0.38 eV on average (70% of their mean size), and too low in 16. On the same structures the error was 0.30 eV (55%) in rev-vdW-DF2, 0.28 eV (51%) in RPBE.", "In 94 random steps of this kind, a second search with two to four times the tries found a path more than 0.1 eV lower, or one with no barrier, in 6, where barriers averaged 1.0 eV. Six slower ones hadn't ended, and neither search can find a mechanism that wasn't among its routes.", "On our structures, mostly of non-metals, VASP's single points repeated 133 of r²SCAN+rVV10's barriers to 0.008 eV on average (1% of their mean size), and 159 reaction energies to 0.012 eV (1%). A finer k-mesh moved such values by under 0.01 eV on average (under 1%), and by 0.17 eV at most.", "Energies are electronic ones, extrapolated to no smearing, with no zero-point, thermal or entropy terms and no spin–orbit coupling. They hold for this slab and coverage, and the slab's size wasn't varied for this case."], "reacting_bonds": {"site_and_mechanism": "the two bonded atoms swap places directly, with no adatom or vacancy to help"}, "outcome": "Three saddles were found on the path.", "values": [{"quantity": "barrier", "definition": "The energy of saddle 2 less that of the surface before the step. It's the path's largest rise from a minimum to a later saddle.", "eV": {"r²SCAN+rVV10": 2.41, "HSE06-D3(BJ)": 2.5, "rev-vdW-DF2": 2.4, "RPBE": 2.57}, "agreement": "The slab's 3 methods with dispersion span 0.10 eV, or 4% of r²SCAN+rVV10's value.", "zero_point_term_to_add_eV": {"r²SCAN+rVV10": -0.02}}, {"quantity": "reverse barrier", "definition": "The energy of saddle 2 less that of intermediate 2. It's the largest such rise on the way back from the path's end. In HSE06-D3(BJ) and RPBE, another of the path's saddles or minima gives a larger value, which is the one given.", "eV": {"r²SCAN+rVV10": 1.3, "HSE06-D3(BJ)": 1.35, "rev-vdW-DF2": 1.34, "RPBE": 1.5}, "agreement": "The slab's 3 methods with dispersion span 0.05 eV, or 4% of r²SCAN+rVV10's value.", "zero_point_term_to_add_eV": {"r²SCAN+rVV10": -0.02}}, {"quantity": "reaction energy", "definition": "The energy of the path's end less that of the surface before the step. It's negative where the step releases energy. The product is the minimum in which this path ends, and may not be the lowest.", "eV": {"r²SCAN+rVV10": 1.18, "HSE06-D3(BJ)": 1.15, "rev-vdW-DF2": 1.09, "RPBE": 1.07}, "agreement": "The slab's 3 methods with dispersion agree on the sign, and span 0.09 eV, or 8% of r²SCAN+rVV10's value. RPBE, without dispersion, has the same sign as r²SCAN+rVV10.", "zero_point_term_to_add_eV": {"r²SCAN+rVV10": 0.0}}], "rate_constants": {"about": "log₁₀ of rates in s⁻¹ over one saddle at one site, by harmonic transition-state theory. Each takes its method's energies, and r²SCAN+rVV10's quantum vibrations of the atoms that the zero-point terms cover, with those under 50 cm⁻¹ raised to that. The spread is that of the methods with dispersion. It isn't the whole error, since tunnelling, other paths, anharmonic motion and the other atoms' entropy are left out. None is given where a barrier is too low for the theory, or from a molecule that the method binds by under 3kT. They haven't been checked against measurements, and aren't rates of growth or etching.", "tables": [{"of": "From the surface before the step over saddle 2.", "rates": [{"celsius": 400, "log10_per_second": {"r²SCAN+rVV10": -4.8, "HSE06-D3(BJ)": -5.4, "rev-vdW-DF2": -4.7, "RPBE": -5.9}, "spread_in_decades": 0.7}, {"celsius": 600, "log10_per_second": {"r²SCAN+rVV10": -0.6, "HSE06-D3(BJ)": -1.1, "rev-vdW-DF2": -0.6, "RPBE": -1.5}, "spread_in_decades": 0.5}, {"celsius": 800, "log10_per_second": {"r²SCAN+rVV10": 2.0, "HSE06-D3(BJ)": 1.6, "rev-vdW-DF2": 2.0, "RPBE": 1.2}, "spread_in_decades": 0.4}, {"celsius": 1000, "log10_per_second": {"r²SCAN+rVV10": 3.8, "HSE06-D3(BJ)": 3.4, "rev-vdW-DF2": 3.8, "RPBE": 3.1}, "spread_in_decades": 0.4}]}, {"of": "Backwards from intermediate 2 over saddle 2. In RPBE another saddle or minimum gives a larger rise, so there the step is probably slower.", "rates": [{"celsius": 400, "log10_per_second": {"r²SCAN+rVV10": 3.5, "HSE06-D3(BJ)": 3.2, "rev-vdW-DF2": 3.2, "RPBE": 2.5}, "spread_in_decades": 0.3}, {"celsius": 600, "log10_per_second": {"r²SCAN+rVV10": 5.7, "HSE06-D3(BJ)": 5.5, "rev-vdW-DF2": 5.5, "RPBE": 5.0}, "spread_in_decades": 0.2}, {"celsius": 800, "log10_per_second": {"r²SCAN+rVV10": 7.1, "HSE06-D3(BJ)": 7.0, "rev-vdW-DF2": 6.9, "RPBE": 6.5}, "spread_in_decades": 0.2}, {"celsius": 1000, "log10_per_second": {"r²SCAN+rVV10": 8.1, "HSE06-D3(BJ)": 8.0, "rev-vdW-DF2": 7.9, "RPBE": 7.6}, "spread_in_decades": 0.2}]}]}, "notes": ["HSE06-D3(BJ)'s values are less sure, since the program warned of saddle 1 and saddle 2 (dispersion reference change)."], "states": {"about": "All of these are r²SCAN+rVV10's, unless a key names another method. An atom's number is its place in the cell, and a bonded neighbour is any atom within about 1.3 times the sum of the covalent radii, which at a saddle can be a mere contact. Energies count from the surface before the step, with any arriving gas far away. An imaginary wavenumber is from DFT's curvature along a direction that the optimiser's model gave, so its size is a lower limit. Bader's charges are left out where their basins were doubtful, and on a slab with covalent bonds between like atoms, where their signs can mislead. Löwdin's are on another scale, and are too positive by the electrons that their orbitals miss, as their mean shows. Atoms' moments are Hirshfeld's. A slab's gap and edges are those of the whole thin slab at its k-points, surface states and underside included, so they aren't the material's own. Those points omit Γ, so they can overstate even the slab's gap, and serve only to compare states. The dipole is the whole cell's, and is positive where its positive end is on top.", "in_order": [{"state": "the surface before the step", "is": "a minimum", "energy_eV": 0.0, "bonded_neighbours_Å": {"C23": "Si11 1.99, Si7 1.99, Si39 2.00, Si38 2.06", "Si7": "C23 1.99, Cl151 2.06, Si19 2.44, Si8 2.46"}, "loewdin_charges_e": {"C23": -0.82, "Si7": 0.59, "mean of all atoms": 0.04}, "gap_eV": {"r²SCAN+rVV10": 1.38, "HSE06-D3(BJ)": 1.85}, "band_edges_from_the_vacuum_eV": {"r²SCAN+rVV10": {"highest_filled": -6.36, "lowest_empty": -4.98}, "HSE06-D3(BJ)": {"highest_filled": -6.69, "lowest_empty": -4.85}}, "dipole_e_Å": -1.3}, {"state": "the path's start", "is": "a minimum", "energy_eV": 0.0}, {"state": "saddle 1", "is": "a saddle", "energy_eV": 2.13, "imaginary_wavenumber_per_cm": 377, "bonded_neighbours_Å": {"C23": "Si7 1.79, Si11 1.88, Si39 1.89", "Si7": "C23 1.79, Cl151 2.04, Si19 2.47"}, "loewdin_charges_e": {"C23": -0.82, "Si7": 0.74, "mean of all atoms": 0.04}, "moments_muB": {"cell": 0.0, "Si8": 0.35, "Si38": -0.26, "C23": -0.13}, "gap_eV": {"r²SCAN+rVV10": 0.49, "HSE06-D3(BJ)": 0.8}, "dipole_e_Å": -1.22, "other_bonds_since_the_reactants": "Si7–Si8 and C23–Si38 parted"}, {"state": "intermediate 1", "is": "a minimum", "energy_eV": 0.89, "other_bonds_since_the_reactants": "Si7–Si38 and Si8–C23 formed, and Si7–Si8 and C23–Si38 parted"}, {"state": "saddle 2", "is": "a saddle", "energy_eV": 2.41, "imaginary_wavenumber_per_cm": 285, "bonded_neighbours_Å": {"C23": "Si7 1.82, Si39 1.92, Si8 2.00, Si11 2.02", "Si7": "C23 1.82, Cl151 2.04, Si38 2.34"}, "loewdin_charges_e": {"C23": -0.88, "Si7": 0.65, "mean of all atoms": 0.04}, "moments_muB": {"cell": 0.0, "Si19": -0.45, "Si7": 0.24}, "gap_eV": {"r²SCAN+rVV10": 0.37, "HSE06-D3(BJ)": 0.57}, "dipole_e_Å": -1.28, "other_bonds_since_the_reactants": "Si7–Si38 and Si8–C23 formed, and Si7–Si8, Si7–Si19 and C23–Si38 parted"}, {"state": "intermediate 2", "is": "a minimum", "energy_eV": 1.11, "bonded_neighbours_Å": {"C23": "Si7 1.88, Si8 1.95, Si39 2.08, Si19 2.09", "Si7": "C23 1.88, Cl151 2.07, Si38 2.46, Si11 2.48"}, "loewdin_charges_e": {"C23": -0.83, "Si7": 0.61, "mean of all atoms": 0.04}, "gap_eV": {"r²SCAN+rVV10": 1.36, "HSE06-D3(BJ)": 1.83}, "dipole_e_Å": -1.32, "other_bonds_since_the_reactants": "Si7–Si11, Si7–Si38, Si8–C23 and Si19–C23 formed, and Si7–Si8, Si7–Si19, Si11–C23 and C23–Si38 parted"}, {"state": "saddle 3", "is": "a saddle", "energy_eV": 2.15, "imaginary_wavenumber_per_cm": 187, "bonded_neighbours_Å": {"C23": "Si19 1.89, Si7 1.94, Si8 1.99", "Si7": "C23 1.94, Cl151 2.30, Si38 2.44, Si39 2.48, Si11 2.50"}, "loewdin_charges_e": {"C23": -0.56, "Si7": 0.46, "mean of all atoms": 0.04}, "gap_eV": {"r²SCAN+rVV10": 0.57, "HSE06-D3(BJ)": 1.0}, "dipole_e_Å": -1.32, "other_bonds_since_the_reactants": "Si7–Si11, Si7–Si38, Si7–Si39, Si8–C23 and Si19–C23 formed, and Si7–Si8, Si7–Si19, Si11–C23, C23–Si38 and C23–Si39 parted"}, {"state": "the path's end", "is": "a minimum", "energy_eV": 1.18, "bonded_neighbours_Å": {"C23": "Cl151 1.83, Si7 1.99, Si19 1.99, Si8 2.05", "Si7": "C23 1.99, Si39 2.35, Si38 2.45, Si11 2.46"}, "loewdin_charges_e": {"C23": -0.57, "Si7": 0.31, "mean of all atoms": 0.04}, "gap_eV": {"r²SCAN+rVV10": 1.44, "HSE06-D3(BJ)": 1.9}, "dipole_e_Å": -1.29, "other_bonds_since_the_reactants": "Si7–Si11, Si7–Si38, Si7–Si39, Si8–C23, Si19–C23 and C23–Cl151 formed, and Si7–Si8, Si7–Si19, Si7–Cl151, Si11–C23, C23–Si38 and C23–Si39 parted"}]}, "structures": {"about": "Positions in Å of the reacting groups and the atoms that hold them, with the vacuum along +z. The slab is periodic in its plane, so two bonded atoms may be printed a cell apart. The minima and saddles are r²SCAN+rVV10's.", "the path's start": "Si7 8.53 4.28 14.40; Si8 10.96 4.03 14.69; Si11 8.53 7.60 14.40; Si19 8.00 2.08 13.50; C23 8.12 5.94 13.39; Si38 6.27 5.94 12.47; Si39 9.72 5.94 12.18; Cl151 7.64 4.26 16.26", "saddle 1": "Si7 8.00 4.51 14.18; Si8 11.19 4.04 14.70; Si11 8.84 7.71 14.60; Si19 7.99 2.15 13.46; C23 8.71 6.07 13.67; Si38 5.90 5.82 12.43; Si39 9.96 5.98 12.25; Cl151 6.98 4.46 15.95", "saddle 2": "Si7 7.47 5.54 13.96; Si8 10.79 4.52 14.54; Si11 9.13 7.53 14.68; Si19 7.92 1.82 13.51; C23 9.28 5.67 13.92; Si38 5.81 5.87 12.34; Si39 10.14 5.95 12.22; Cl151 6.67 4.74 15.66", "saddle 3": "Si7 8.01 5.61 13.74; Si8 10.72 3.92 14.58; Si11 8.68 7.78 14.77; Si19 8.10 2.18 13.54; C23 8.80 3.86 14.05; Si38 5.97 5.89 12.43; Si39 9.84 5.94 12.10; Cl151 7.05 4.75 15.65", "the path's end": "Si7 8.14 5.69 13.55; Si8 10.71 3.96 14.63; Si11 8.67 7.76 14.76; Si19 8.14 2.22 13.55; C23 8.67 3.96 14.38; Si38 5.98 5.88 12.42; Si39 9.92 5.94 12.04; Cl151 7.81 3.97 16.00"}, "run_times": ["r²SCAN+rVV10 relaxation in our DFT code, with the learned potential PET-MAD choosing the steps, 4 runs (160 atoms): 80 to 147 s each on 16 vCPUs (AMD EPYC).", "r²SCAN+rVV10 single point in our DFT code, with a search for lower electronic states, 18 runs (160 atoms): 106 to 646 s each on 16 vCPUs (AMD EPYC, Intel Xeon).", "search for the step's paths with the learned potential PET-MAD and D3(BJ) (160 atoms): 9,599 s on 16 vCPUs (AMD EPYC).", "r²SCAN+rVV10 search for saddles and their ends in our DFT code, with the learned potential PET-MAD choosing the steps, 2 runs (160 atoms): 1,795 to 8,457 s each on 16 vCPUs (AMD EPYC).", "rev-vdW-DF2 single point in our DFT code, with a search for lower electronic states, 2 runs (160 atoms): 118 to 148 s each on 16 vCPUs (AMD EPYC).", "RPBE single point in our DFT code, with a search for lower electronic states, 2 runs (160 atoms): 59 to 76 s each on 16 vCPUs (AMD EPYC).", "HSE06-D3(BJ) single point in our DFT code, with a search for lower electronic states, 2 runs (160 atoms): 20 s each on one H200.", "rev-vdW-DF2 single points on 4 structures in our DFT code, with a search for lower electronic states (160 atoms): 1,070 s on 16 vCPUs (AMD EPYC).", "RPBE single points on 4 structures in our DFT code, with a search for lower electronic states (160 atoms): 705 s on 16 vCPUs (AMD EPYC).", "HSE06-D3(BJ) single points on 4 structures in our DFT code, with a search for lower electronic states (160 atoms): 99 s on one H200.", "r²SCAN+rVV10 force constants by finite differences in our DFT code, 6 runs (160 atoms): 742 to 4,737 s each on 16 vCPUs (AMD EPYC, Intel Xeon).", "ωB97M-V single point in our DFT code, with a search for lower electronic states (160 atoms): 57 s on one H200."]}